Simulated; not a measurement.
{"formula": "DyNi4Cd", "space_group": "F-43m", "property": "phonon spectrum", "method": {"name": "harmonic phonons by finite displacements in r²SCAN", "program": "Our DFT code for the forces and phonopy 4.13 for the interpolation, with our own scripts for the force constants and sums", "known_error": "In our tests on crystals that r²SCAN makes magnetic metals, the highest optical frequency at Γ, without any longitudinal shift, was typically 4% from the measured one and at worst 19% (12 crystals), but it gave a stable ferromagnet (hcp Co) a large imaginary mode in two programs."}, "notes": ["The force constants are from frozen waves at 6 distinct wavevectors, on a superlattice that is at least 13 Å across.", "The electrons are smeared by 0.15 eV, which weakens any anomaly that comes from the Fermi surface.", "The sums over the modes are given whether or not the crystal survives to each temperature, and leave out anharmonicity, thermal expansion, the electrons' part and the spins' part.", "The sums also lack the part of the 4f electrons that are held in the core.", "The k-points can move a metal's low modes far: in our tests a denser mesh raised one by half in one metal, and made a large imaginary one real in another.", "The spectrum is that of this magnetic state, and weak moments that the real metal lacks could hide an instability.", "An instability that the Fermi surface causes between the calculated wavevectors could be missed, as could a weak one to a uniform strain.", "The Debye temperature is that of a Debye spectrum with the same mean frequency, and can lie far from the usual one, which rests on the sound waves.", "The dispersion's lines are in the reciprocal axes of the conventional cell, and run from Γ up to the wave that doubles the primitive cell. A point with * is interpolated, which is least sure for the lowest branches, and can make a real mode imaginary.", "Our tests of these vibrations against measurement had no crystal with a partly filled 4f shell in the core.", "The remaining notes are on the crystal's structure and ground state.", "Dy is calculated as trivalent, with its 4f electrons held in the core, so their moment and levels are left out. Its PAW file is pslibrary's, regenerated with an added f projector that was set by agreement with VASP."], "caution": "The crystal's structure or ground state is in some doubt; see the notes after the results.", "values": {"has_imaginary_modes": false, "highest_frequency_cm-1": 299, "optical_frequencies_at_gamma_cm-1": [125, 125, 125, 144, 144, 144, 153, 153, 153, 200, 200, 238, 238, 238, 299], "frequencies_at_zone_boundary_cm-1": {"L": [78, 78, 99, 103, 103, 140, 144, 146, 146, 175, 175, 179, 188, 188, 231, 231, 233, 282], "X": [84, 84, 119, 119, 121, 121, 132, 132, 165, 178, 185, 188, 188, 195, 213, 213, 255, 270]}, "dispersion_cm-1": {"(ζ, 0, 0)": {"ζ = 0": [0, 0, 0, 125, 125, 125, 144, 144, 144, 153, 153, 153, 199, 199, 238, 238, 238, 299], "ζ = 1/4*": [32, 32, 55, 124, 124, 128, 145, 145, 148, 148, 155, 155, 197, 201, 236, 236, 240, 297], "ζ = 1/2": [60, 60, 97, 119, 119, 134, 144, 144, 144, 155, 164, 164, 191, 202, 229, 229, 244, 290], "ζ = 3/4*": [78, 78, 115, 117, 117, 127, 137, 137, 162, 167, 179, 179, 183, 201, 220, 220, 250, 278], "ζ = 1": [84, 84, 119, 119, 121, 121, 132, 132, 165, 178, 185, 188, 188, 195, 213, 213, 255, 270]}, "(ζ, ζ, 0)": {"ζ = 0": [0, 0, 0, 125, 125, 125, 144, 144, 144, 153, 153, 153, 199, 199, 238, 238, 238, 299], "ζ = 1/4*": [39, 45, 76, 123, 124, 127, 145, 146, 147, 151, 154, 160, 196, 200, 234, 236, 239, 294], "ζ = 1/2": [70, 74, 105, 118, 119, 139, 143, 149, 154, 157, 160, 178, 187, 200, 224, 228, 242, 281], "ζ = 3/4*": [81, 83, 110, 117, 121, 134, 140, 148, 163, 168, 174, 178, 194, 196, 217, 218, 251, 270], "ζ = 1": [84, 84, 119, 119, 121, 121, 132, 132, 165, 178, 185, 188, 188, 195, 213, 213, 255, 270]}, "(ζ, ζ, ζ)": {"ζ = 0": [0, 0, 0, 125, 125, 125, 144, 144, 144, 153, 153, 153, 199, 199, 238, 238, 238, 299], "ζ = 1/8*": [25, 25, 50, 125, 125, 127, 144, 146, 146, 153, 153, 153, 199, 199, 237, 237, 238, 297], "ζ = 1/4*": [49, 49, 89, 119, 119, 130, 143, 148, 148, 157, 158, 158, 197, 197, 234, 234, 237, 292], "ζ = 3/8*": [68, 68, 100, 110, 110, 139, 141, 147, 147, 168, 168, 170, 192, 192, 232, 232, 235, 285], "ζ = 1/2": [78, 78, 99, 103, 103, 140, 144, 146, 146, 175, 175, 179, 188, 188, 231, 231, 233, 282]}}, "density_of_states": {"bin_width_cm-1": 20, "percent_of_modes": [0, 0, 1, 7, 4, 11, 12, 18, 12, 12, 4, 9, 4, 3, 3]}, "mean_frequency_cm-1": 162, "mean_frequency_by_element_cm-1": {"Dy": 119, "Ni": 184, "Cd": 119}, "debye_temperature_of_the_mean_frequency_K": 312, "widest_gap_cm-1": 12, "branch_groups": [{"branches": 14, "range_cm-1": [0, 202], "kinetic_energy_percent": {"Ni": 57, "Cd": 21, "Dy": 21}}, {"branches": 3, "range_cm-1": [213, 255], "kinetic_energy_percent": {"Ni": 98}}, {"branches": 1, "range_cm-1": [267, 299], "kinetic_energy_percent": {"Ni": 100}}], "zero_point_energy_meV_per_atom": 30.2, "vibrational_free_energy_meV_per_atom": {"50 K": 30, "100 K": 26, "200 K": 8, "298 K": -22, "600 K": -156, "1000 K": -393}, "vibrational_entropy_J_per_K_mol_atoms": {"50 K": 2.8, "100 K": 10.7, "200 K": 24.3, "298 K": 33.4, "600 K": 50.3, "1000 K": 63.0}, "isochoric_heat_capacity_J_per_K_mol_atoms": {"50 K": 6.8, "100 K": 16.1, "200 K": 22.1, "298 K": 23.6, "600 K": 24.6, "1000 K": 24.8}, "isochoric_specific_heat_at_298_K_J_per_g_K": 0.278, "mean_on_site_force_constant_N_per_m": {"Dy": 150, "Ni": 127, "Cd": 101}, "rms_displacement_along_one_axis_at_298_K_Å": {"Dy": 0.071, "Ni": 0.075, "Cd": 0.081}, "rms_displacement_along_one_axis_at_0_K_Å": {"Dy": 0.032, "Ni": 0.042, "Cd": 0.037}}, "structure": {"cell": {"a": 6.953}, "sites": [["Dy", "4a", 0, 0, 0], ["Ni", "16e", 0.6239, 0.6239, 0.6239], ["Cd", "4c", 0.25, 0.25, 0.25]], "relaxed_in": "r²SCAN", "starting_structure": "a calculated one from the Materials Project"}, "ground_state": {"method": "r²SCAN", "program": "our DFT code", "energy_above_hull_meV_per_atom": 0, "magnetic_order_without_4f_moments": "ferromagnetic", "kind_of_order_is_decided_in_this_method": false}, "notes_on_the_results": {"notes": ["The zone's boundary is listed only where a wave doubles the cell. The softest mode there has 53% of its kinetic energy on Dy, 37% on Cd and 11% on Ni, and moves the atoms mostly across the wavevector.", "The forces are those of its calculated ferromagnetic order at 0 K.", "The remaining notes are on the crystal's structure and ground state.", "The magnetic order is undecided, since the lowest states are too close to rank with confidence. DFT often gives a metal weak moments, outside its 4f shells, that the real one lacks, so this one's may not be real. In the real crystal, ordered 4f spins can induce such weak moments, and set their order."]}, "run_times": {"this_property": ["Our DFT code, r²SCAN single point (6 atoms, 1,024 k-points, spin-polarised): 35 s on 4 vCPUs (Intel Xeon).", "Our DFT code, r²SCAN single point, 24 runs (spin-polarised): from 62 s (6 atoms, 1,024 k-points) to 11 min (24 atoms, 256 k-points) on 16 vCPUs, summing to 1.8 h.", "phonopy, phonon spectrum and thermal properties from given force constants (6 atoms): 2 s on 4 vCPUs (Intel Xeon).", "phonopy, phonon density of states from given force constants (6 atoms): 2 s on 4 vCPUs (Intel Xeon).", "phonopy, phonon dispersion from given force constants (6 atoms): 1 s on 4 vCPUs (Intel Xeon).", "Together these used 29 vCPU-hours."]}}